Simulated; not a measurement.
{"formula": "Si2H6S", "space_group": "Pbcn", "property": "Bader charges", "method": {"name": "r²SCAN+rVV10, with Bader's analysis of the density", "program": "our DFT code", "known_error": "In our tests on over 100 crystals, our DFT code's and VASP's mean charges of an element differed by 0.01 e in the median, and by about 0.3 e at most, in perchlorates, where our DFT code's match a calculation with all the electrons."}, "notes": ["A Bader charge is not an oxidation state: in a salt it's usually smaller, and in an alloy it also counts how the atoms share the space.", "Our own script averages the atoms' charges, and gives any maximum of the density on a bond between two like atoms of a non-metal or metalloid to those atoms.", "The remaining notes are on the crystal's structure and ground state.", "In a crystal of molecules, the gap in r²SCAN+rVV10 was typically 35 to 45% narrower than by G₀W₀ in our tests."], "structure": {"cell": {"a": 7.829, "b": 14.474, "c": 8.618}, "sites": [["Si", "8d", 0.0773, 0.2178, 0.0095], ["Si", "8d", 0.2428, 0.4715, 0.4017], ["H", "8d", 0.0904, 0.1701, 0.4977], ["H", "8d", 0.0765, 0.0042, 0.8715], ["H", "8d", 0.0752, 0.2947, 0.1221], ["H", "8d", 0.1416, 0.4469, 0.9487], ["H", "8d", 0.1277, 0.2492, 0.8523], ["H", "8d", 0.1682, 0.4265, 0.2628], ["S", "8d", 0.2325, 0.377, 0.5946]], "relaxed_in": "r²SCAN+rVV10", "starting_structure": "a measured one from the Crystallography Open Database"}, "values": {"mean_charges_e": {"Si": 2.73, "H": -0.68, "S": -1.41}, "mean_basin_volumes_Å3": {"Si": 6.3, "H": 12.7, "S": 32.9}}, "ground_state": {"method": "r²SCAN+rVV10", "program": "our DFT code", "energy_above_hull_meV_per_atom": 0, "magnetic_order": "none"}, "notes_on_the_results": {"notes": ["The remaining notes are on the crystal's structure and ground state.", "Its volume ends 6% smaller than in the measured structure from which it began. The calculation leaves out thermal and zero-point expansion."]}, "run_times": {"this_property": ["Our DFT code, r²SCAN+rVV10 single point with Bader charges (72 atoms, 48 k-points): 26 s on 16 vCPUs (AMD EPYC)."]}}